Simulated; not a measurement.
{"formula": "ZnTe", "space_group": "F-43m", "property": "a dopant's or impurity's charge states, levels and formation energy", "of": {"defect": "interstitial Cu"}, "series": ["Guests between the atoms in ZnTe (F-43m)", "Cu between the atoms in different crystals"], "results": {"r²SCAN+rVV10": {"method": {"name": "r²SCAN+rVV10 supercell at one k-point, searched from several starting structures in PBEsol, corrected for its size, and set against HSE06's band edges, with the energies of the states that are stable or nearly so from a larger supercell of 128 atoms", "program": "VASP 6.6.1 for the supercells and the alignment of the band edges, and our DFT code for the host's permittivities, gap in HSE06 and competing phases, with our own scripts for the search, the relaxations and the size correction", "known_error": "As it's run here, against 10 measured levels of interstitials (all in Si or Ge), this method was 0.08 eV off on average, or 7% of the gap (18% at worst), where guessing mid-gap is 27% off. Any that it didn't find in the gap (2) count as at its edge. That passed our mark. The tests of the method as it's run here weren't blind: the calculation, and our rules for which values count, were refined after results on those cases had been seen, though nothing was fitted to them. Formation energies were checked only for 8 interstitial 3d metals in Si, and were 0.43 eV (16%) from measured ones on average, and mostly too low.", "formation_energies": "They are VASP's, all lowered by 0.02 eV, which is our DFT code's difference from it on single points at a charge of +1, each with its own elements. That is because VASP's PAW files here are lighter."}, "values": {"host_band_gap_in_HSE06_eV": 2.32, "stable_charges": [1, -1], "further_charges_may_be_stable": true, "transition_levels": [{"charges": "+1/-1", "above_valence_band_eV": 1.81, "below_conduction_band_eV": 0.52}], "formation_energy_with_fermi_level_at_valence_band_top_eV": {"+1": 0.42, "0": 2.27, "-1": 4.04}, "formation_energy_with_fermi_level_in_mid_gap_eV": 1.58, "growth_for_these_energies": {"favours_the_defect": "most", "chemical_potentials_from_elements_at_0_K_eV": {"Cu": 0.0}, "in_equilibrium_with": ["elemental Cu"]}}, "bader_charges": {"method": "Bader's partition of r²SCAN+rVV10's density in our DFT code, on VASP's structures and spins, in units of e. They are usually much smaller than formal charges.", "by_the_cell's_charge": {"+1": {"guest": 0.21, "nearest_neighbours": [{"element": "Zn", "count": 3, "mean_charge": 0.58, "in_the_perfect_crystal": 0.6}, {"element": "Te", "count": 3, "mean_charge": -0.56, "in_the_perfect_crystal": -0.6}]}, "−1": {"guest": 0.19, "nearest_neighbours": [{"element": "Zn", "count": 1, "mean_charge": 0.02, "in_the_perfect_crystal": 0.6}, {"element": "Te", "count": 4, "mean_charge": -0.56, "in_the_perfect_crystal": -0.6}]}}}, "second_code": {"method": "Our DFT code repeated the stable states in r²SCAN+rVV10 as single points on VASP's structures and spins, with its own PAW files and its own energies of the elements. It then searched each for a lower electronic state, with the spin free and the atoms held. The structures, the band edges, any change in a larger supercell and any hydrogen-like estimate are taken from the first calculation, so those aren't checked.", "levels_above_valence_band": {"(+1/−1)": {"VASP_eV": 1.81, "dft_eV": 1.82, "difference_as_percent_of_the_gap": 0.6}}, "formation_energy_from_the_elements_in_mid_gap": {"VASP_eV": 1.6, "dft_eV": 1.58, "difference_as_percent": -1.1}, "search_by_charge": {"+1": "It found no state more than 0.05 eV lower.", "−1": "It found no state more than 0.05 eV lower."}}, "g0w0": {"method": "Our DFT code ran G₀W₀ from r²SCAN, without spin–orbit coupling, on the host's own cell, with a k-mesh of 4×4×4, and on the defect's closed shells, with the supercell's 54 sites and one k-point. A closed shell's quasiparticle gives the level with the atoms held, and our own code corrects that for the cell's size, taking its charge as a point. VASP's energy of the relaxation that follows is added where an electron leaves, and subtracted where one arrives. A level that takes several electrons at once is the mean of its steps. These levels weren't converged in the cell's size or checked against measurements, and a d or f level can depend strongly on the functional from which G₀W₀ starts.", "host's_gap_eV": 2.53, "levels": {"(+1/−1)": {"r²SCAN+rVV10's_level_as_percent_of_HSE06's_gap": 78, "G₀W₀'s_level_above_its_valence_band_eV": 2.06, "as_percent_of_its_gap": 81, "steps": [{"from_charge": 1, "to_charge": 0, "G₀W₀'s_level_with_the_atoms_held_eV": 2.77, "r²SCAN+rVV10's_relaxation_energy_eV": 0.6, "change_in_a_larger_supercell_eV": -0.03, "doubt": "The guest has a host atom's site at a charge of 0 but not at +1, so this relaxation energy includes that rearrangement."}, {"from_charge": -1, "to_charge": 0, "G₀W₀'s_level_with_the_atoms_held_eV": 1.86, "r²SCAN+rVV10's_relaxation_energy_eV": 0.17, "change_in_a_larger_supercell_eV": -0.04}]}}}}, "HSE06": {"method": {"name": "HSE06 supercell at one k-point, with the atoms relaxed from where r²SCAN+rVV10 left them after a search in PBEsol, and corrected for its size, with r²SCAN+rVV10's changes of energy in a larger supercell of 128 atoms", "program": "Our DFT code, after the semilocal runs in VASP 6.6.1, with our own scripts for the search, the relaxations and the size correction", "known_error": "As it's run here, against 9 measured levels of interstitials (all in Si or Ge), this method was 0.13 eV off on average, or 12% of the gap (28% at worst), where guessing mid-gap is 26% off. Any that it didn't find in the gap (2) count as at its edge. That missed our pass mark, since it lacked over a fifth of the levels. It gave no value for 1 more. The tests of the method as it's run here weren't blind: the calculation, and our rules for which values count, were refined after results on those cases had been seen, though nothing was fitted to them."}, "values": {"host_band_gap_eV": 2.32, "stable_charges": [1, -1], "further_charges_may_be_stable": true, "transition_levels": [{"charges": "+1/-1", "above_valence_band_eV": 1.92, "below_conduction_band_eV": 0.41}]}}, "DD-RSH-CAM": {"method": {"name": "DD-RSH-CAM supercell at one k-point, with the atoms relaxed from where r²SCAN+rVV10 left them after a search in PBEsol, and corrected for its size, with r²SCAN+rVV10's changes of energy in a larger supercell of 128 atoms", "program": "Our DFT code, after the semilocal runs in VASP 6.6.1, with our own scripts for the search, the relaxations and the size correction", "known_error": "As it's run here, against 9 measured levels of interstitials (all in Si or Ge), this method was 0.23 eV off on average, or 20% of the gap (54% at worst), and mostly too high, where guessing mid-gap is 26% off. Any that it didn't find in the gap (2) count as at its edge. That missed our pass mark, since it lacked over a fifth of the levels. It gave no value for 1 more. The tests of the method as it's run here weren't blind: the calculation, and our rules for which values count, were refined after results on those cases had been seen, though nothing was fitted to them."}, "values": {"host_band_gap_eV": 2.81, "stable_charges": [1, -1], "further_charges_may_be_stable": true, "transition_levels": [{"charges": "+1/-1", "above_valence_band_eV": 2.2, "below_conduction_band_eV": 0.61}]}}}, "formation_energy_from_the_elements_in_mid_gap": {"about": "The guest comes from its element at 0 K, and any atom that it replaces returns to its own, so no compound limits their chemical potentials. The Fermi level is in the middle of HSE06's gap, and each method has its own lowest charge there. The elements have r²SCAN's structures and magnetic orders in each method, but for weak moments and moves worth under 0.05 eV, and any change that r²SCAN found in a larger supercell is added in each. Unless it's noted otherwise, the r²SCAN and rev-vdW-DF2 values are VASP's, shifted by our DFT code's difference from it on single points in r²SCAN. The HSE06 value comes from the same code and supercells as its levels, with no dispersion forces. The rev-vdW-DF2 value comes from single points in VASP on r²SCAN's structures and spins, at each charge within 0.5 eV of the lowest in r²SCAN. HSE06's and rev-vdW-DF2's formation energies haven't been checked against measurements.", "r²SCAN+rVV10": {"program": "VASP, shifted towards our DFT code", "charge": 1, "energy_eV": 1.58}, "HSE06": {"program": "our DFT code", "charge": 1, "energy_eV": 1.36, "by_charge_with_fermi_level_at_valence_band_top_eV": {"+1": 0.2, "−1": 4.04}}, "rev-vdW-DF2": {"program": "VASP, shifted towards our DFT code", "charge": 1, "energy_eV": 1.55}, "agreement": {"on_the_sign": "they agree", "spread_eV": 0.22, "spread_as_percent_of_the_mean_size": 15}}, "explaining_quantities": {"about": "These are for the first supercell, and the charges that came out stable, except those whose energy is only an estimate. Each functional relaxes from the last one's structure, and stops once it's predicted to gain under 8 meV more (16 in r²SCAN, after its first step), so distances may be a few hundredths of an Å off its own minimum, or still the last one's. One k-point can split bonds that should be equal, by as much as 6% for a soft centre in a narrow gap, and so a splitting of that size doesn't show a real distortion. A guest's move off its site may be false too. Orbitals are Kohn–Sham ones at the supercell's one k-point, which misses the band edges, and count from that functional's own valence-band top with no correction for the cell's charge, so they aren't transition levels. The nearest atoms needn't all be bonded.", "host_band_edges_on_r²SCAN+rVV10's_structure_with_the_mean_potentials_aligned": {"r²SCAN+rVV10": {"valence_band_top_eV": 0.0, "conduction_band_bottom_eV": 1.84}, "HSE06": {"valence_band_top_eV": -0.28, "conduction_band_bottom_eV": 2.05}}, "host_static_permittivity_in_r²SCAN_principal_values": [10.3, 10.3, 10.3], "r²SCAN+rVV10": {"moments_and_shares": "within VASP's atomic spheres", "by_charge": {"+1": {"no_atom_moved_in_this_functional": true, "nearest_atoms_Å": {"Te": [2.59, 2.59, 2.59], "Zn": [2.59, 2.6, 2.61]}, "largest_move_of_a_host_atom_Å": 0.14, "the_cell's_moment_μB": 0, "highest_filled_orbital": {"eV": -0.1, "percent_on_the_guest": 2}, "lowest_empty_orbital": {"eV": 2.26, "percent_on_the_guest": 21}}, "-1": {"no_atom_moved_in_this_functional": true, "nearest_atoms_Å": {"Zn": [2.52], "Te": [2.55, 2.6, 2.62, 2.62]}, "largest_move_of_a_host_atom_Å": 2.53, "the_cell's_moment_μB": 0, "highest_filled_orbital": {"eV": 1.34, "percent_on_the_guest": 8}, "lowest_empty_orbital": {"eV": 2.54, "percent_on_the_guest": 3}}}}, "HSE06": {"moments_and_shares": "Hirshfeld's and Voronoi's, in our DFT code", "by_charge": {"+1": {"nearest_atoms_Å": {"Te": [2.59, 2.59, 2.59], "Zn": [2.61, 2.62, 2.63]}, "largest_move_of_a_host_atom_Å": 0.14, "the_cell's_moment_μB": 0, "highest_filled_orbital": {"eV": -0.14, "percent_on_the_guest": 1}, "lowest_empty_orbital": {"eV": 2.84, "percent_on_the_guest": 18}}, "-1": {"nearest_atoms_Å": {"Zn": [2.54], "Te": [2.56, 2.63, 2.65, 2.65]}, "largest_move_of_a_host_atom_Å": 2.52, "the_cell's_moment_μB": 0, "highest_filled_orbital": {"eV": 1.52, "percent_on_the_guest": 4}, "lowest_empty_orbital": {"eV": 3.08, "percent_on_the_guest": 2}}}}, "DD-RSH-CAM": {"moments_and_shares": "Hirshfeld's and Voronoi's, in our DFT code", "by_charge": {"+1": {"nearest_atoms_Å": {"Te": [2.6, 2.6, 2.6], "Zn": [2.62, 2.64, 2.64]}, "largest_move_of_a_host_atom_Å": 0.14, "the_cell's_moment_μB": 0, "highest_filled_orbital": {"eV": -0.15, "percent_on_the_guest": 0}, "lowest_empty_orbital": {"eV": 3.22, "percent_on_the_guest": 19}}, "-1": {"nearest_atoms_Å": {"Zn": [2.55], "Te": [2.56, 2.64, 2.66, 2.66]}, "largest_move_of_a_host_atom_Å": 2.51, "the_cell's_moment_μB": 0, "highest_filled_orbital": {"eV": 1.69, "percent_on_the_guest": 2}, "lowest_empty_orbital": {"eV": 3.49, "percent_on_the_guest": 2}}}}}, "structure": {"host": {"relaxed_in": "r²SCAN+rVV10", "relaxed_by": "our DFT code", "cell": {"a": 6.081}, "sites": [["Zn", "4a", 0, 0, 0], ["Te", "4c", 0.25, 0.25, 0.25]], "starting_structure": "a measured one from the Crystallography Open Database"}, "defect_in_r²SCAN+rVV10": {"supercell_vectors_Å": [[9.122, 0.0, -9.122], [0.0, 9.122, -9.122], [9.122, 9.122, 0.0]], "the_16_nearest_atoms_from_the_guest_by_charge_Å": {"+1": [["Te", 0.79, 2.33, -0.79], ["Zn", -0.76, -2.36, 0.76], ["Te", 0.79, -0.78, 2.34], ["Te", -2.34, -0.79, -0.8], ["Zn", 2.37, 0.77, 0.75], ["Zn", -0.75, 0.77, -2.37], ["Te", -2.25, 2.25, 2.25], ["Zn", -3.82, 0.78, 0.76], ["Zn", 2.3, -2.29, -2.3], ["Zn", -0.76, 0.78, 3.82], ["Te", 3.82, -0.78, -0.78], ["Te", 0.78, -3.83, -0.78], ["Zn", -0.77, 3.83, 0.76], ["Te", 0.78, -0.78, -3.83], ["Te", -2.28, -3.82, 2.27], ["Te", 3.83, 2.28, 2.27]], "-1": [["Zn", -1.45, -1.47, -1.45], ["Te", 1.47, 1.47, 1.47], ["Te", -1.46, 1.58, -1.47], ["Te", -1.51, -1.48, 1.56], ["Te", 1.56, -1.47, -1.51], ["Zn", -2.96, -0.03, -2.97], ["Zn", 3.01, 3.03, 0.05], ["Zn", 0.05, 3.03, 3.01], ["Zn", -3.03, -3.01, 0.02], ["Zn", 0.02, -3.01, -3.04], ["Zn", 3.04, -3.01, -0.03], ["Zn", -0.02, -3.02, 3.04], ["Zn", 3.03, 0.07, 3.03], ["Zn", -3.03, 3.06, -0.01], ["Zn", -3.05, 0.01, 3.05], ["Zn", -0.01, 3.06, -3.04]]}}}, "notes": {"on all the methods": ["Charges from +3 to −3 were calculated, in a supercell of 54 atoms whose images lie 12.9 Å apart. There, at one mean-value k-point, away from Γ, VASP relaxed 73 defect structures with PBEsol, and then, with r²SCAN+rVV10, the best at each charge that the defect held. A relaxation stops, often at its first step in the second functional, once it is predicted to gain under 4 meV more in the first or 8 meV in the second (16 after its first step), and that gain is counted. One that runs out of steps may have up to 50 meV left. The size correction (after Kumagai and Oba) uses a static permittivity of 10.3. Of the structures in PBEsol, 36 began from random places, at charges of +1, 0 and −1. Where PBEsol left other forms near the best there, the lowest few were relaxed in r²SCAN+rVV10 too. Last, nine in PBEsol began from the best structure of a nearby charge. That stage, with its finds carried to nearby charges, lowered the first supercell's own state by 0.24 eV at 0 and 0.43 eV at −1. Since the first supercell's size can decide between close structures, one more of them, at a charge of +1, was relaxed in r²SCAN+rVV10 in a larger one too. No clearly lower state came of that.", "Only its likeliest places and some random ones were calculated, so a lower one may have been missed.", "A guest that takes a host atom's site, and leaves that atom between the others, can count as this defect too, but the search often misses such forms. The values aren't compared with those of the two as separate defects, which may cost less.", "At a charge of −1 it has in effect taken one Zn's site in the first supercell, so the atom without a site is the host's.", "Only the nearest neighbours are listed, so longer bonds may be left out.", "Every value leaves out spin–orbit coupling, which in r²SCAN+rVV10 narrows the host's gap by 0.27 eV (15%).", "The host was relaxed with its symmetry kept. On a coarser k-mesh that both codes took, VASP's gap with the supercell's PAW files differs from our DFT code's in HSE06 by −0.140 eV (−6.0%), and in DD-RSH-CAM by −0.109 eV (−3.9%). The conduction-band bottom is set by our DFT code's gap, so depths below it from VASP's cells would change by as much against VASP's own.", "DD-RSH-CAM's share of exact exchange comes from the electronic permittivity in r²SCAN, and wasn't made self-consistent. Fitted to the screening in the random-phase approximation on r²SCAN's bands, its inverse range is 1.19 Å⁻¹.", "The search can still miss a lower structure. In 91 settled defects of a random sample, twelve further random starting structures at each charge that they held lowered the least energy at some Fermi level by over 0.1 eV in 11, in r²SCAN's first supercell. The median of those falls was 0.4 eV (17% of the gap), and the largest 1.9 eV. Counting unstable charges too, 27 of 424 states fell by over 0.1 eV. This record's values include no such further random structures.", "At a charge of 0 and −1, the stage with random starts replaced the search's earlier state, for a gain of under 0.5 eV. That earlier state didn't go on to any larger supercell or hybrid, where it could be the lower. ", "To scale any error here, 0.1 eV is 4.3% of this crystal's gap in HSE06. The tests and other runs of ours that the methods' notes cite mostly used earlier builds of the programs."], "on r²SCAN+rVV10": ["Aligned by the mean electrostatic potential, HSE06's valence-band top lies 0.28 eV below r²SCAN+rVV10's, and its conduction-band bottom 0.21 eV above r²SCAN+rVV10's, whose gap is 1.84 eV with the supercell's settings. Unless it is said below, a deep level stays put while those edges move, so its depth changes by that edge's shift.", "With r²SCAN+rVV10, VASP also relaxed the states that are stable or nearly so in a larger supercell, of 128 atoms whose images lie 17.2 Å apart, and corrected them likewise. That changed their energies by +0.03 eV at +1, 0.00 eV at 0, +0.04 eV at 0 with the electron trapped and −0.04 eV at −1. The results include those changes, while the structures and the relaxation that follows a capture are the first cell's. Any other charge takes the change of the nearest one that was repeated without a trapped carrier. Counting from the valence-band top, the first cell alone gave (+1/−1) at 1.84 eV.", "The level (+1/−1) takes more than one electron at once, but there the charge 0 lies 0.04 eV higher, so near that a negative U isn't shown.", "At a charge of +1, it has 3 Zn at 2.60 Å and 3 Te at 2.59 Å. At a charge of −1, it has 1 Zn at 2.52 Å and 4 Te at 2.55 to 2.62 Å, and one Zn atom has moved 2.5 Å away from it.", "Of that relaxation, 0.05 eV is the correction for the cell's size, mostly for the ions' polarisation beyond it. The motion and its forces are only those within the cell. By the forces that set off that motion, the phonons' mean energy is 19 meV, and so the Huang–Rhys factor is 8.9. That makes the band 0.13 eV wide at half its height in the cold, and 0.23 eV at 300 K. The two states' parabolas cross 3.7 eV up, which is the classical barrier to capture without light. Any error in HSE06's gap passes into these energies. That isn't among the levels above, since the state at a charge of 0 misses being stable by 0.04 eV where it comes nearest. In that state, with one unpaired electron and 41% of the atoms' spin on one Zn, it has 1 Zn at 2.46 Å and 4 Te at 2.54 to 2.64 Å, and one Zn atom has moved 2.5 Å away from it. Stiff modes rule the phonons' mean energy, so the Huang–Rhys factor is a lower bound. This isn't the light of a transition within Cu's own d or f shells, which wasn't calculated. In our tests of an earlier version of this method in GaN, emission peaks were 0.15 to 0.9 eV too low, or 4 to 26% of its gap.", "Where Cu has a partly filled d or f shell, its levels are less sure, since r²SCAN misplaces such a shell.", "With the Fermi level at the valence-band top, the formation energy is 7.71 eV at a charge of −2 and 11.17 eV at −3. By these runs those charges are never stable, and in a larger cell the defect may not keep them.", "The chemical potentials rest on energies at 0 K in r²SCAN+rVV10, by our DFT code, of the elements, the host and any competing phases, each relaxed within its symmetry and searched for lower magnetic states in small cells. Those phases were picked from lists of known and predicted crystals by earlier calculations and learned potentials' estimates, so one may have been missed. Unmeasured cells that seem to be only the host with a little of the guest weren't counted."], "on HSE06": ["Our DFT code then relaxed the perfect cell and six of the defect's structures in HSE06, on the same lattice but without dispersion forces. The perfect cell's atoms hardly moved. The valence-band top is the perfect cell's highest level, moved by HSE06's step from its k-point to the true top, and the gap of 2.3 eV is HSE06's by our DFT code.", "At each structure's end our DFT code searched for a lower electronic state, with the net spin free. The atoms were held in that search, so it can miss a state that is lower only once they have moved. For the states that count it found none more than 0.03 eV lower.", "With r²SCAN+rVV10, VASP also relaxed the states that are stable or nearly so in a larger supercell, of 128 atoms whose images lie 17.2 Å apart, and corrected them likewise. That changed their energies by +0.03 eV at +1, 0.00 eV at 0 and −0.04 eV at −1. HSE06 wasn't run in that cell, and its energies at those charges are given the same changes. Any other charge takes the change of the nearest one that was repeated without a trapped carrier. Where its own electron is spread and not trapped, that state takes the change of the one without it.", "As the Fermi level rises through the gap, the defect's charge goes from +1 to −1. (+1/−1) lies 1.92 eV above the valence-band top and 0.41 eV below the conduction-band bottom. It takes more than one electron at once, but there the charge 0 lies 0.04 eV higher, so near that a negative U isn't shown.", "Counting from the valence-band top, the study from r²SCAN+rVV10's energies, in the same gap, has (+1/−1) at 1.81 eV.", "At a charge of +1, it has 3 Te at 2.59 Å and 3 Zn at 2.62 Å. At a charge of −1, it has 1 Zn at 2.54 Å and 4 Te at 2.56 to 2.65 Å, and one Zn atom has moved 2.5 Å away from it.", "The defect's own relaxation in HSE06 gained 0.01 eV at +1, 0.02 eV at 0, 0.02 eV at −1, 0.01 eV at −2 and 0.03 eV at −3.", "The following capture's numbers are only for information, and aren't settled, since one of its two states isn't counted as stable. At a charge of −1 the defect can capture a hole from the valence-band top, which frees 1.88 eV. The atoms then move, by 3.1 amu^½ Å in mass-weighted distance, and give 0.22 eV to phonons, so the emission peaks at 1.66 eV. Of that relaxation, 0.05 eV is the correction for the cell's size, mostly for the ions' polarisation beyond it. The motion and its forces are only those within the cell. By the forces that set off that motion, the phonons' mean energy is 19 meV, and so the Huang–Rhys factor is 12. That makes the band 0.15 eV wide at half its height in the cold, and 0.26 eV at 300 K. The two states' parabolas cross 3.1 eV up, which is the classical barrier to capture without light. Any error in HSE06's gap passes into these energies. This capture is at the level (0/−1), 1.88 eV above the valence-band top and 0.45 eV below the conduction-band bottom. That isn't among the levels above, since the state at a charge of 0 misses being stable by 0.04 eV where it comes nearest. In that state, with one unpaired electron and 32% of the atoms' spin on one Zn, it has 1 Zn at 2.48 Å and 4 Te at 2.55 to 2.65 Å, and one Zn atom has moved 2.5 Å away from it.", "Where Cu has a partly filled d or f shell, its levels are less sure, since its starting structures and spins come from semilocal functionals, and a hybrid too can misplace such a shell."], "on DD-RSH-CAM": ["Our DFT code then relaxed the perfect cell and six of the defect's structures in DD-RSH-CAM, on the same lattice but without dispersion forces. The perfect cell's atoms hardly moved. The valence-band top is the perfect cell's highest level, moved by DD-RSH-CAM's step from its k-point to the true top, and the gap of 2.8 eV is DD-RSH-CAM's by our DFT code. DD-RSH-CAM's share of exact exchange falls from 100% at short range to 13% at long range, which is the inverse of the crystal's electronic permittivity, and is half way between at 0.4 Å.", "At each structure's end our DFT code searched for a lower electronic state, with the net spin free. The atoms were held in that search, so it can miss a state that is lower only once they have moved. For the states that count it found none more than 0.03 eV lower.", "With r²SCAN+rVV10, VASP also relaxed the states that are stable or nearly so in a larger supercell, of 128 atoms whose images lie 17.2 Å apart, and corrected them likewise. That changed their energies by +0.03 eV at +1, 0.00 eV at 0 and −0.04 eV at −1. DD-RSH-CAM wasn't run in that cell, and its energies at those charges are given the same changes. Any other charge takes the change of the nearest one that was repeated without a trapped carrier. Where its own electron is spread and not trapped, that state takes the change of the one without it.", "As the Fermi level rises through the gap, the defect's charge goes from +1 to −1. (+1/−1) lies 2.20 eV above the valence-band top and 0.61 eV below the conduction-band bottom. It takes more than one electron at once, but there the charge 0 lies 0.04 eV higher, so near that a negative U isn't shown.", "Counting from the valence-band top, the study from r²SCAN+rVV10's energies, in HSE06's gap of 2.3 eV, has (+1/−1) at 1.81 eV. That puts (+1/−1) 0.52 eV below HSE06's conduction-band bottom.", "At a charge of +1, it has 3 Te at 2.60 Å and 3 Zn at 2.63 Å. At a charge of −1, it has 1 Zn at 2.55 Å and 4 Te at 2.56 to 2.66 Å, and one Zn atom has moved 2.5 Å away from it.", "The defect's own relaxation in DD-RSH-CAM gained 0.03 eV at +1, 0.05 eV at 0, 0.04 eV at −1, 0.07 eV at −2 and 0.13 eV at −3.", "The following capture's numbers are only for information, and aren't settled, since one of its two states isn't counted as stable. At a charge of −1 the defect can capture a hole from the valence-band top, which frees 2.16 eV. The atoms then move, by 3.4 amu^½ Å in mass-weighted distance, and give 0.25 eV to phonons, so the emission peaks at 1.92 eV. Of that relaxation, 0.05 eV is the correction for the cell's size, mostly for the ions' polarisation beyond it. The motion and its forces are only those within the cell. By the forces that set off that motion, the phonons' mean energy is 19 meV, and so the Huang–Rhys factor is 13. That makes the band 0.16 eV wide at half its height in the cold, and 0.27 eV at 300 K. The two states' parabolas cross 3.7 eV up, which is the classical barrier to capture without light. Any error in DD-RSH-CAM's gap passes into these energies. This capture is at the level (0/−1), 2.16 eV above the valence-band top and 0.64 eV below the conduction-band bottom. That isn't among the levels above, since the state at a charge of 0 misses being stable by 0.04 eV where it comes nearest. In that state, with one unpaired electron and 33% of the atoms' spin on one Zn, it has 1 Zn at 2.51 Å and 4 Te at 2.52 to 2.67 Å, and one Zn atom has moved 2.4 Å away from it.", "Where Cu has a partly filled d or f shell, its levels are less sure, since its starting structures and spins come from semilocal functionals, and a hybrid too can misplace such a shell."]}, "run_times": ["HSE06 single point, with a search for lower states, in our DFT code, 2 runs (54 to 55 atoms): 498 to 549 s each on 8 vCPUs (Intel Xeon).", "HSE06 relaxation, with a search for lower states, in our DFT code, 7 runs (54 to 55 atoms): 258 to 1,506 s each on 8 vCPUs (AMD EPYC, Intel Xeon).", "HSE06 band edges of the host in our DFT code (2 atoms): 20 s on 16 vCPUs (AMD EPYC).", "DD-RSH-CAM single point, with a search for lower states, in our DFT code, 2 runs (54 to 55 atoms): 678 to 1,006 s each on 8 vCPUs (Intel Xeon).", "DD-RSH-CAM relaxation, with a search for lower states, in our DFT code, 7 runs (54 to 55 atoms): 323 to 3,720 s each on 8 vCPUs (AMD EPYC, Intel Xeon).", "DD-RSH-CAM band edges of the host in our DFT code (2 atoms): 23 s on 16 vCPUs (AMD EPYC).", "HSE06 single point of a reference in our DFT code (1 atoms): 14 s on 8 vCPUs (AMD EPYC).", "r²SCAN+rVV10 single point, with a search for lower states, in our DFT code, 3 runs (54 to 55 atoms): 59 to 124 s each on 8 vCPUs (AMD EPYC, Intel Xeon).", "r²SCAN+rVV10 single point of a reference in our DFT code (1 atoms): 3 s on 8 vCPUs (AMD EPYC).", "G₀W₀ of the host in our DFT code (2 atoms): 16 s on 16 vCPUs (Intel Xeon).", "G₀W₀ of a doped supercell in our DFT code, 2 runs (55 atoms): 139 to 143 s each on 16 vCPUs (AMD EPYC)."]}